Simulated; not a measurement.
{"series": "Loss of Cl from MCp2Cl2 as a radical, in the gas", "what_changes": "the central atom, M", "about": "These values are gathered from the members' own records, and the series may have further members that aren't given here. A pair of members is compared in the methods that have both. The methods disagree on it if two put it in opposite orders, each by more than any stated margin, and it's otherwise too close to tell if one is within that margin. Signs are counted likewise. A percentage is null where the mean size is within the margin. Agreement between methods doesn't show that they're right.", "quantities": [{"quantity": "the reaction's enthalpy at 298 K, in kJ/mol", "methods_and_checks": ["Single points, in Gaussian bases, on PBE0-D3(BJ) structures, with shared vibrational and spin–orbit terms. CCSD(T) is in a triple-zeta basis, with MP2's correction to quadruple zeta. A member may never have been made. The check that follows covers only the members that are marked as within it. On 30 measured transition metals' bond enthalpies (nearly all to F, Cl or methyl, and none of them to Zr or Hf), ωB97M-V is off by a mean of 18 kJ/mol (4.8%), and passes the marks that were set beforehand."], "members": [{"member": "TiCp2Cl2", "note": "It's within the check. ωB97M-V's reaction energy is 30 kJ/mol below CCSD(T)'s 327 (both electronic), so the main value is unsure.", "ωB97M-V": 287.8, "PBE0-D3(BJ)": 299.4, "r²SCAN-D4": 324.6, "ωB97M(2)": 324.0, "CCSD(T)": 318.1}, {"member": "ZrCp2Cl2", "ωB97M-V": 425.6, "PBE0-D3(BJ)": 420.7, "r²SCAN-D4": 426.3, "ωB97M(2)": 428.0, "CCSD(T)": 422.2}, {"member": "HfCp2Cl2", "ωB97M-V": 452.6, "PBE0-D3(BJ)": 444.1, "r²SCAN-D4": 446.5, "ωB97M(2)": 452.1, "CCSD(T)": 448.6}], "agreement": {"margin": 4.0, "all methods": {"on_each_member's_sign": {"agree": 3, "disagree": 0}, "on_each_pair's_order": {"agree": 3, "disagree": 0}}, "PBE0-D3(BJ) against ωB97M-V": {"on_each_member's_sign": {"agree": 3, "disagree": 0}, "on_each_pair's_order": {"agree": 3, "disagree": 0}, "mean_difference": -0.6, "mean_absolute_difference_as_percent_of_the_mean_size": 2.1, "mean_absolute_difference_in_changes_between_members_as_percent_of_their_mean_size": 12.2}, "r²SCAN-D4 against ωB97M-V": {"on_each_member's_sign": {"agree": 3, "disagree": 0}, "on_each_pair's_order": {"agree": 3, "disagree": 0}, "mean_difference": 10.5, "mean_absolute_difference_as_percent_of_the_mean_size": 3.7, "mean_absolute_difference_in_changes_between_members_as_percent_of_their_mean_size": 26.0}, "ωB97M(2) against ωB97M-V": {"on_each_member's_sign": {"agree": 3, "disagree": 0}, "on_each_pair's_order": {"agree": 3, "disagree": 0}, "mean_difference": 12.7, "mean_absolute_difference_as_percent_of_the_mean_size": 3.4, "mean_absolute_difference_in_changes_between_members_as_percent_of_their_mean_size": 22.3}, "CCSD(T) against ωB97M-V": {"on_each_member's_sign": {"agree": 3, "disagree": 0}, "on_each_pair's_order": {"agree": 3, "disagree": 0}, "mean_difference": 7.63, "mean_absolute_difference_as_percent_of_the_mean_size": 3.2, "mean_absolute_difference_in_changes_between_members_as_percent_of_their_mean_size": 20.8}}}, {"quantity": "the length of the bond that breaks, in Å", "methods_and_checks": ["Relaxed in PBE0-D3(BJ), in the DFT code. On 33 measured gas-phase bond lengths, PBE0-D3(BJ) is off by a mean of 0.009 Å (0.5%), and passes the marks that were set beforehand."], "members": [{"member": "TiCp2Cl2", "PBE0-D3(BJ)": 2.319}, {"member": "ZrCp2Cl2", "PBE0-D3(BJ)": 2.417}, {"member": "HfCp2Cl2", "PBE0-D3(BJ)": 2.399}]}]}